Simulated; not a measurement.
{"formula": "La4Sb2Te", "space_group": "I-42d", "property": "electric field gradients and quadrupole couplings", "method": {"name": "r²SCAN+rVV10", "program": "dft", "known_error": "In our tests on 74 crystals, 83 quadrupole couplings of various elements lay typically 10% from the measured ones, and within 25% four times in five, though small ones can be far off."}, "notes": ["The gradients are for atoms at rest. Vzz is the tensor's principal value of largest size. A coupling is the size of eQVzz/h, for the isotope's tabulated quadrupole moment Q (Stone, IAEA, INDC(NDS)-0833, 2021).", "Spin–orbit coupling is left out, which can move the gradients at and beside Sb and Te. In our tests it moved some heavy elements' by next to nothing, and Bi's in Bi₂Se₃ by over half."], "caution": "Some of these results are doubtful; see the notes after them.", "values": {"sites": {"La": {"Vzz_1e21_V_per_m2": -5.42, "asymmetry": 0.44, "isotope": "139La", "quadrupole_coupling_size_MHz": 27.0, "highest_NQR_line_MHz": 5.67}, "Sb": {"Vzz_1e21_V_per_m2": 5.54, "asymmetry": 0.33, "Vzz_axis": "at right angles to c", "isotope": "121Sb", "quadrupole_coupling_size_MHz": 72.8, "highest_NQR_line_MHz": 21.4}, "Te": {"Vzz_1e21_V_per_m2": 8.11, "asymmetry": 0.0}}}, "structure": {"cell": {"a": 9.628, "c": 9.681}, "sites": [["La", "16e", 0.073, 0.1793, 0.3057], ["Sb", "8d", 0.3754, 0.25, 0.125], ["Te", "4a", 0, 0, 0]], "relaxed_in": "r²SCAN+rVV10", "starting_structure": "a calculated one from the Alexandria database"}, "ground_state": {"method": "r²SCAN+rVV10", "program": "dft", "energy_above_hull_meV_per_atom": 36, "magnetic_order": "none"}, "notes_on_the_results": {"notes": ["By Löwdin's projections, Sb's p orbital along the axis of Vzz holds 1.26 electrons, and the two across it 1.26 each on average. These counts move charge from anions to cations, so they compare only between sites with like neighbours, and to about 0.03 electron. In our tests an imbalance of under 0.2 electron followed the gradient poorly.", "At La and Te, a coarser mesh of k-points may change the gradient by up to a quarter, or by 0.04 × 10²¹ V/m² where it is small."]}, "run_times": {"this_property": ["r²SCAN+rVV10 single point with electric field gradients, 2 runs (14 atoms): 23 s (192 k-points) and 29 s (8×8×8 k-mesh) on 16 vCPUs (AMD EPYC).", "r²SCAN+rVV10 single point (14 atoms, 192 k-points): 30 s on 16 vCPUs (AMD EPYC).", "Together these used 22 vCPU-minutes."]}}